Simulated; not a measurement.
{"formula": "NbV6W", "space_group": "Amm2", "property": "orbital make-up of the electronic states", "method": {"name": "r²SCAN, with Löwdin's projections of the states", "program": "our DFT code", "known_error": "In our tests on 61 crystals, our DFT code and VASP agreed within 0.05 eV on a centre and 1 point on a share nine times in ten, but another choice of orbitals often changes a share by 10 to 60% of itself, and typically moves a centre by 0.1 eV, or by 0.3 for an early metal's d and 0.7 for a metal's p."}, "notes": ["Our DFT code projects the states on free atoms' orbitals, made orthogonal by Löwdin's method, and our own script averages over energy, so counts and shares are approximate.", "A shell's centre is the mean energy of the middle 80% of its filled states, over all its element's atoms, and its marks are the means around their 10% and 90% points. Its count includes its share of the bonds, so a formally empty shell has one too.", "Energies are from the Fermi level, and states are counted down to −17 eV. A shell may have gaps between its marks, so its centre is a mean and needn't be a level. Weight in a distant band can pull a mark far out, and the centre too.", "Densities of states are of both spins, and are converged to about 5%, except beside narrow peaks and in dips. Those at the Fermi level are averaged over about 0.1 eV, so beside a steep edge they take in its tail.", "The rest of the states lies in shells that aren't named, such as most elements' outer s, or in no orbital, as between the atoms. Most metals' empty p shells aren't projected on, so their neighbours' counts and shares take in part of that weight.", "These states are calculated without spin–orbit coupling, which would split W 5d.", "The remaining notes are on the crystal's structure and ground state.", "r²SCAN can give a metal moments that are too large, or that the real one lacks, and can choose the wrong order."], "values": {"filled_shells": {"Nb 4d": {"electrons_per_atom": 4.5, "centre_eV": -1.92, "lower_mark_eV": -3.6, "upper_mark_eV": -0.4}, "V 3d": {"electrons_per_atom": 3.9, "centre_eV": -1.42, "lower_mark_eV": -3.1, "upper_mark_eV": -0.3}, "W 5d": {"electrons_per_atom": 5.1, "centre_eV": -2.11, "lower_mark_eV": -3.5, "upper_mark_eV": -0.6}}, "states_at_the_fermi_level_per_eV_per_atom": 1.27, "mean_states_per_eV_per_atom_in_ranges_from_the_fermi_level": {"−1.5 to 0 eV": 1.58, "−0.3 to 0 eV": 1.44, "0 to 0.3 eV": 1.12, "0 to 1.5 eV": 0.71}, "shares_at_the_fermi_level_percent": {"V 3d": 75, "Nb 4d": 7, "W 5d": 5, "the rest": 13}, "states_at_the_fermi_level_per_eV_per_atom_of_its_element": {"Nb 4d": 0.75, "V 3d": 1.27, "W 5d": 0.5}}, "structure": {"cell": {"a": 4.329, "b": 6.129, "c": 8.616}, "sites": [["Nb", "2a", 0, 0, 0], ["V", "2a", 0, 0, 0.4912], ["V", "2b", 0.5, 0, 0.2523], ["V", "4d", 0, 0.2513, 0.2475], ["V", "4e", 0.5, 0.2462, 0.4947], ["W", "2b", 0.5, 0, 0.7424]], "relaxed_in": "r²SCAN", "starting_structure": "a calculated one from the Alexandria database"}, "ground_state": {"method": "r²SCAN", "program": "our DFT code", "energy_above_hull_meV_per_atom": 66, "magnetic_order": "antiferromagnetic"}, "notes_on_the_results": {"notes": ["Within 1.5 eV of the Fermi level the density of states, per eV and atom and averaged over about 0.1 eV, is highest (1.85) at −0.45 eV. It stays above half of that from −1.93 to +0.38 eV, which reaches beyond those 1.5 eV. Within 1.5 eV of the Fermi level it is lowest (0.44) at +0.90 eV."]}, "run_times": {"this_property": ["Our DFT code, r²SCAN single point with density of states (16 atoms, 192 k-points, 1,320-point k-mesh for the density of states, spin-polarised): 4.7 min on 16 vCPUs (AMD EPYC)."]}}